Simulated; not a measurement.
{"formula": "Ba2Pd3InSb4", "space_group": "P-4m2", "property": "Mössbauer parameters", "of": {"nucleus": "121Sb"}, "method": {"name": "r²SCAN+rVV10", "program": "dft", "known_error": "In our tests its isomer shifts missed 16 measured ones by 0.5 mm/s on average, and its quadrupole couplings missed 83 measured ones of various elements, three of them Sb's, by 10% in the median."}, "notes": ["The parameters are for atoms at rest. Velocities are for the γ ray of 37.13 keV. The coupling is eQVzz, for the ground level's tabulated quadrupole moment Q of −543 mb (Stone, IAEA, INDC(NDS)-0833, 2021). A site's number counts its element's sites in the structure's order.", "The isomer shift is against InSb, from the density at the nucleus by a straight line that is fitted to the measured shifts of 16 sites. In our tests that line put InSb itself at +0.47 mm/s, and not at zero. How well it ranks similar crystals hasn't been tested.", "Spin–orbit coupling is left out, which can move the gradients at and beside In and Sb. In our tests it moved some heavy elements' by next to nothing, and Bi's in Bi₂Se₃ by over half.", "Where the asymmetry is near 1, the signs and Vzz's axis say little."], "structure": {"cell": {"a": 4.774, "c": 11.158}, "sites": [["Ba", "2g", 0, 0.5, 0.2569], ["Pd", "1a", 0, 0, 0], ["Pd", "2g", 0, 0.5, 0.6156], ["In", "1b", 0.5, 0.5, 0], ["Sb", "1c", 0.5, 0.5, 0.5], ["Sb", "1d", 0, 0, 0.5], ["Sb", "2g", 0, 0.5, 0.8562]], "relaxed_in": "r²SCAN+rVV10", "starting_structure": "a calculated one from the Alexandria database"}, "values": {"sites": {"Sb1": {"isomer_shift_mm_per_s": -0.39, "quadrupole_coupling_mm_per_s": 9.6, "Vzz_1e21_V_per_m2": -21.9, "asymmetry": 0, "Vzz_axis": "along c"}, "Sb2": {"isomer_shift_mm_per_s": -0.63, "quadrupole_coupling_mm_per_s": 11.11, "Vzz_1e21_V_per_m2": -25.3, "asymmetry": 0, "Vzz_axis": "along c"}, "Sb3": {"isomer_shift_mm_per_s": 0.61, "quadrupole_coupling_mm_per_s": -5.29, "Vzz_1e21_V_per_m2": 12.1, "asymmetry": 0.95, "Vzz_axis": "at right angles to c"}}, "mean_isomer_shift_mm_per_s": 0.05}, "ground_state": {"method": "r²SCAN+rVV10", "program": "dft", "energy_above_hull_meV_per_atom": 48, "magnetic_order": "none"}, "notes_on_the_results": {"notes": ["By Löwdin's projections, Sb1's valence shell holds 1.61 s and 3.39 p electrons, of which the p orbital along the axis of Vzz holds 1.28 electrons, and the two across it 1.06 each on average; Sb2's valence shell holds 1.62 s and 3.35 p electrons, of which the p orbital along the axis of Vzz holds 1.29 electrons, and the two across it 1.03 each on average; Sb3's valence shell holds 1.49 s and 3.53 p electrons, of which the p orbital along the axis of Vzz holds 1.06 electrons, and the two across it 1.23 each on average. These counts move charge from anions to cations, so they compare only between sites with like neighbours, and to about 0.03 electron. In our tests such counts followed large changes of a gradient, but not always those of about 10%. In a few test crystals an s electron was worth about −19 mm/s of shift, and a p electron +1."]}, "run_times": {"this_property": ["r²SCAN+rVV10 single point with electric field gradients, 2 runs (10 atoms): 17 s (726 k-points) and 33 s (1,568 k-points) on 16 vCPUs (AMD EPYC).", "r²SCAN+rVV10 single point (10 atoms, 384 k-points): 55 s on 4 vCPUs (AMD EPYC).", "Together these used 17 vCPU-minutes."]}}